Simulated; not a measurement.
{"formula": "InVO4", "space_group": "Cmcm", "property": "core-level binding energy in X-ray photoemission", "of": {"line": "In 3d5/2"}, "method": {"name": "HSE06 without the valence electrons' spin–orbit coupling, with a core electron taken out of one atom in a supercell of 48 atoms, and the valence electrons relaxed (ΔSCF)", "program": "dft", "known_error": "In our tests without moments, this calculation in HSE06 put 15 measured lines of elements past Ti too low by 0.4 to 2.8 eV, so only differences between one element's crystals should be set against measurements."}, "notes": ["The hole leaves the supercell charged. The DFT code adds 0.62 eV for its periodic images, with the electrons' permittivity of 3.8 to 4.0 that it gives in r²SCAN.", "Counted from the valence band's top, an energy tells as much of that top as of the atom's charge, and a spectrum that is counted from the Fermi level would lie higher.", "The energies are the calculation's own, with no measured line to set their scale. In the supercell, the DFT code's search for a lower state of the electrons was off. Satellites, vibrations and surfaces are left out.", "The remaining notes are on the crystal's structure and ground state.", "In our tests on thirteen oxides of pentavalent V, the gap in r²SCAN was from 13% narrower than the measured one to 30% wider, and more often wider."], "values": {"binding_energy_from_the_valence_band_top_eV": 439.18, "counted_from": "the valence band's top"}, "structure": {"cell": {"a": 5.745, "b": 8.523, "c": 6.645}, "sites": [["In", "4a", 0, 0, 0], ["V", "4c", 0, 0.3599, 0.25], ["O", "8f", 0, 0.248, 0.0458], ["O", "8g", 0.2431, 0.9752, 0.25]], "relaxed_in": "r²SCAN", "starting_structure": "a measured one from the Crystallography Open Database"}, "ground_state": {"method": "r²SCAN", "program": "dft", "energy_above_hull_meV_per_atom": 0, "magnetic_order": "none"}, "notes_on_the_results": {"notes": ["The same calculation in plain r²SCAN gives 442.20 eV. Part of that difference is the core's own, and alike in all of the element's crystals."]}, "run_times": {"this_property": ["HSE06 single point (12 atoms, 36 k-points): 12 s on 16 vCPUs (AMD EPYC).", "r²SCAN DFPT permittivity and Born charges with their ground state (12 atoms, 60 k-points, further k-points of its own for the field's response): 8 s on 16 vCPUs (AMD EPYC).", "pydefect, image-charge correction: 2 s on 4 vCPUs (Intel Xeon).", "HSE06 ΔSCF core-level binding energy from a ground state and a spin-polarised core-hole run (48 atoms, 9 k-points): 8.4 min on 16 vCPUs (AMD EPYC).", "r²SCAN single point (12 atoms, 36 k-points): 5 s on 4 vCPUs (AMD EPYC).", "r²SCAN ΔSCF core-level binding energy from a ground state and a spin-polarised core-hole run (48 atoms, 9 k-points): 23 s on 16 vCPUs (AMD EPYC).", "Together these used 2.4 vCPU-hours."]}}